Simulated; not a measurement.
{"formula": "Ti2NbGe", "space_group": "P4/mmm", "property": "relaxed structure and formation energy", "method": {"name": "r²SCAN", "program": "dft", "known_error": "On alloys and other crystals with few anions or none in our tests, it missed measured formation enthalpies by 0.05 eV per atom and volumes by 1.5% on average. Its competing phases and elements may have used any of our builds. Put on one zero, their energies agreed within 0.13 meV per atom in nine of ten, but about one magnetic run in fifty ended in another state."}, "notes": ["A learned potential took the relaxation's first steps, and DFT finished it. No distortion of lower symmetry was looked for, except any that an order of spins or orbitals brings, so the crystal may be unstable against one.", "The hull is built from a list of measured and predicted phases of these elements, in the same method. Most of those were relaxed by a learned potential and then loosely by DFT, which in a few left the potential's cell as it was.", "In our tests the cohesive energies of 22 transition metals missed by 0.4 eV per atom on average, and a compound carries its elements' errors in proportion.", "The states at the Fermi level are averaged over about 0.1 eV.", "The formation energy is relative to ω-Ti (lower in r²SCAN than its usual form), bcc Nb and diamond Ge.", "Our list of phases has no other structure of this formula, so none was compared."], "values": {"formation_energy_eV_per_atom": -0.443, "energy_above_hull_meV_per_atom": 60, "cohesive_energy_eV_per_atom": 5.36, "band_gap_eV": 0.0, "states_at_fermi_level_per_eV_per_atom": 0.62, "unenhanced_sommerfeld_coefficient_mJ_per_K2_per_mol_of_atoms": 1.45, "density_g_per_cm3": 6.74, "volume_Å3_per_atom": 16.09, "magnetic_order": "none", "dimensions_of_bonding": 3, "is_polar": false, "nearest_neighbours_Å": {"Ti–Ge": 2.77, "Ti–Nb": 2.77}, "neighbours": {"Ti": "4 Nb at 2.77 Å, 4 Ge at 2.77 Å and 4 Ti at 3.02 Å [cuboctahedron]", "Nb": "8 Ti at 2.77 Å, 4 Ge at 3.02 Å and 2 Nb at 3.52 Å", "Ge": "8 Ti at 2.77 Å and 4 Nb at 3.02 Å [cuboctahedron]"}, "shortest_distances_of_other_pairs_Å": {"Ge–Ge": 3.52}, "lowest_mixture_of_other_formulas": [{"formula": "Ti2Ge", "space_group": "P-62m", "share_of_atoms": 0.75, "formation_energy_eV_per_atom": -0.67, "structure_is_from": "Alexandria"}, {"formula": "Nb", "share_of_atoms": 0.25}], "energy_above_that_mixture_meV_per_atom": 60}, "structure": {"cell": {"a": 4.276, "c": 3.519}, "sites": [["Ti", "2e", 0, 0.5, 0.5], ["Nb", "1a", 0, 0, 0], ["Ge", "1c", 0.5, 0.5, 0]], "relaxed_in": "r²SCAN", "before_relaxation": {"source": "a calculated one from the Alexandria database", "space_group": "P4/mmm", "cell": {"a": 4.297, "c": 3.537}, "sites": [["Ti", "2e", 0, 0.5, 0.5], ["Nb", "1a", 0, 0, 0], ["Ge", "1c", 0.5, 0.5, 0]]}}, "notes_on_the_results": {"notes": ["No lower state came from starting with parallel or opposed spins."]}, "run_times": {"relaxation_and_ground_state": ["The learned potential PET-MAD, first guess at the structure, which DFT may not use (4 atoms): 16 s on 4 vCPUs (AMD EPYC).", "r²SCAN single point, 11 runs: from 5 s (4 atoms, 448 k-points, light settings) to 17 s (8 atoms, 224 k-points, spin-polarised, light settings) on 4 vCPUs (AMD EPYC), summing to 1.7 min.", "r²SCAN relaxation (4 atoms, 588 k-points, 5 steps): 11 s on 4 vCPUs (AMD EPYC).", "r²SCAN relaxation (4 atoms, 3,146 k-points, 5 steps): 14 s on 16 vCPUs (AMD EPYC).", "r²SCAN single point with band energies (4 atoms, 686 k-points, bands at 312 k-points): 10 s on 4 vCPUs (AMD EPYC).", "Together these used 13 vCPU-minutes."]}}